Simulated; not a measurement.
{"formula": "C6H6S5", "space_group": "P2_1/c", "property": "refractive index and optical absorption", "method": {"name": "r²SCAN+rVV10 by independent particles, moved to HSE06's gap, without excitons, local fields, phonons or spin–orbit coupling", "program": "dft", "known_error": "In our tests on three crystals of molecules or rare-gas atoms the refractive index was 6 to 9% too high, partly because their relaxed cells are denser than the measured ones."}, "notes": ["Local fields, which are strong in a molecule or a molecular ion, would lower the index most along its bonds, and can halve the birefringence.", "The onsets rest on HSE06's gap, which is too narrow in such crystals, and leave out excitons, which lower a real edge and so take back much of that error, or reverse it. In our two tests, that gap lay 0.3 and 0.4 eV above the measured edge of absorption.", "Coordinates of k are in the reciprocal axes of the conventional cell.", "The remaining notes are on the crystal's structure and ground state.", "In a crystal of molecules, the gap in r²SCAN+rVV10 was typically 35 to 45% narrower than by G₀W₀ in our tests."], "structure": {"cell": {"a": 4.553, "b": 10.782, "c": 17.921, "beta": 91.16}, "sites": [["C", "4e", 0.1354, 0.1999, 0.4802], ["C", "4e", 0.1355, 0.7161, 0.2472], ["C", "4e", 0.1601, 0.7128, 0.8964], ["C", "4e", 0.2195, 0.6789, 0.4327], ["C", "4e", 0.2301, 0.5102, 0.3162], ["C", "4e", 0.2755, 0.5883, 0.247], ["H", "4e", -0.0012, 0.5049, 0.3311], ["H", "4e", 0.0988, 0.2122, 0.2412], ["H", "4e", 0.159, 0.7586, 0.1922], ["H", "4e", 0.1769, 0.5378, 0.1996], ["H", "4e", 0.3076, 0.0847, 0.8073], ["H", "4e", 0.51, 0.5958, 0.2361], ["S", "4e", 0.0474, 0.6598, 0.5176], ["S", "4e", 0.0751, 0.1115, 0.559], ["S", "4e", 0.2982, 0.6688, 0.8102], ["S", "4e", 0.3437, 0.1547, 0.4107], ["S", "4e", 0.4373, 0.5587, 0.3995]], "relaxed_in": "r²SCAN+rVV10", "starting_structure": "a measured one from the Crystallography Open Database"}, "values": {"refractive_index_at_long_wavelengths": 2.08, "electronic_permittivity": 4.31, "refractive_index_at_589_nm": 2.21, "refractive_index_at_589_nm_by_polarisation": {"at 31° from a": 1.9, "along b": 2.2, "at 30° from c": 2.48}, "birefringence_at_long_wavelengths": 0.454, "birefringence_at_589_nm": 0.589, "abbe_number": 8.2, "onset_of_direct_absorption_at_1_per_μm_eV": 2.91, "onset_above_band_gap_eV": 0.07, "onset_of_direct_absorption_at_10_per_μm_eV": 2.99, "direct_absorption_at_589_nm_per_μm": 0, "efficiency_of_an_ideal_solar_cell_0.5_μm_thick_by_direct_absorption_percent": 5.5}, "ground_state": {"method": "r²SCAN+rVV10", "program": "dft", "energy_above_hull_meV_per_atom": 173, "magnetic_order": "none"}, "notes_on_the_results": {"notes": ["Every transition is moved up by 0.63 eV, which makes the least direct gap 2.91 eV, as in HSE06. The band gap in HSE06 is 2.84 eV, and without phonons nothing is absorbed between the two.", "The transition across r²SCAN+rVV10's least direct gap, at the zone-boundary point k = (0.5, 0, 0), is weak: its Kane energy 2|p|²/m is 0.22 eV, as a mean over polarisations. The first transition at that point whose mean Kane energy is 1 eV or more lies 0.07 eV higher. But absorption is strong just above that gap, so the transition across the least direct gap doesn't describe the edge.", "Some polarisation reaches 1 per μm at 2.91 eV, and at 3.09 eV all of them do, a spread of 0.19 eV. The first polarisation lies along b and the last at 45° from c, 90° apart.", "Up to 10 eV, the mean ε₂, smoothed by 0.1 eV, has peaks of 3.5 at 3.9 eV, 3.1 at 6.6 eV and 4.5 at 8.8 eV.", "Sunlight (AM1.5G) offers 2.8 mA/cm² above the band gap of 2.84 eV, of which a film 500 nm thick on a mirror, with no reflection at its front, absorbs 2.4 by direct transitions. With only the radiative loss of a perfect absorber with that gap, a film's efficiency would be 5.5%."]}, "run_times": {"this_property": ["HSE06 single point with band energies (68 atoms, 10 k-points, bands at 6 k-points): 45 s on 32 vCPUs (Intel Xeon).", "r²SCAN+rVV10 single point with independent-particle optics (68 atoms, 20 k-points, 10-point k-mesh for the optics, 312 bands, k·p interpolation between the k-points): 84 s on 16 vCPUs (Intel Xeon).", "r²SCAN+rVV10 single point with independent-particle optics (68 atoms, 20 k-points, 1 k-point for the optics, 94 empty bands): 40 s on 16 vCPUs (Intel Xeon).", "Together these used 57 vCPU-minutes."]}}